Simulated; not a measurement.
{"reaction": "[Cu(H₂O)₄]⁺ + Br⁻ ⇌ [CuBr(H₂O)₃] + H₂O", "what": "Binding of Br⁻, to give Cu(I) with 1 × bromide, at a net charge of 0", "ligand": {"name": "bromide", "as_a_neutral_molecule": "HBr", "SMILES_without_its_movable_protons,_and_with_its_donors_numbered": "[Br-:1]"}, "about": "An equilibrium in water at 25 °C and infinite dilution, of the sort that decides what wet etches, cleans and polishes dissolve and keep in solution. A complex here has one central atom, and is given in its lowest form found, with whatever number of bound waters that has. Ions and ligands are crossed to fill series, so many of these species would really precipitate, polymerise or react further, or form too slowly to be seen, and none of that is considered.", "series": ["Binding of Br⁻, to give M(I) with 1 × bromide, at a net charge of 0", "Binding of L, with a charge of −1, to give Cu(I) with 1 × L, at a net charge of 0", "Binding of Br⁻, to give Cu(I) with n × bromide, at a net charge of +1 − n"], "method": {"solvent": "There are two models of the water, both inside a continuum. The fuller one gives each solute 12 explicit outer waters, beyond any that are bound to its centre. The other has no outer waters. The continuum has no hydrogen bonds, and hydrates small or highly charged ions too weakly, so without outer waters a reaction that neutralises charge is often too favourable by many powers of ten.", "structures": "The learned potential OrbMol-v2, with a cheap continuum and corrections from DFT, searched the number of bound waters, the donors, the protons' places, the shape and the conformation. The lowest forms were then relaxed in B3LYP-D4 by PySCF, in C-PCM water with SMD's radii, with def2-SVP on H to F, def2-TZVP on heavier atoms (less the main groups' f functions), and diffuse functions on N, chalcogens and halogens. They were ranked by their free energy in ωB97M-V, the main method, less 8 kJ/mol for each bound water, which is our estimate of its gain from outer waters. The lowest was given outer waters, as were any close second and any likely form with one or two more bound waters, which may last only among outer ones. The lowest of those was then taken, by that method and the potential's vibrations, or by DFT's own where those were in doubt. It's used in every method. The model with no outer waters uses the form from which that cluster was begun, which needn't be its own lowest. Except under its clusters, a species is described below as it is with no outer waters.", "outer_waters": "The learned potential searched about 250 arrangements of the outer waters on that form, and B3LYP-D4 relaxed the whole of the likeliest cluster in which the solute keeps its protons and ligands. Its vibrations are from one-sided differences of DFT's forces, less the potential's estimate of their anharmonic error. A solute X has the chemical potential of X(H₂O)₁₂, less that of (H₂O)₁₂ at a twelfth of the liquid's concentration. One minimum so stands for the liquid's many arrangements. Bound waters may come off as it relaxes, which leaves more than 12 outer ones, and those further ones are subtracted at water's own chemical potential. The solute's conformation isn't searched again among the waters, so it may keep an inner hydrogen bond that they would really open. A free ligand, or an ion with only water's ligands, usually has the mean of two or three independent searches. Any CCSD(T) value with outer waters is ωB97M-V's, plus what CCSD(T) changes in the reaction without them, in which each proton is for this counted as H₃O⁺ less H₂O. There is none if a species has another form among the waters.", "free_energies": "All methods share the terms for nuclear motion: a rigid rotor with B3LYP-D4's unscaled harmonic vibrations, from differences of its forces, with Grimme's free-rotor entropy for modes under about 100 cm⁻¹. Small imaginary wavenumbers, which waters' nearly free turns often give, count as real. The terms include the spin's multiplicity and the symmetry number, which for a complex and its clusters is that of its donors on the nearest ideal polyhedron, halved if it's chiral and its ligand isn't. A linear complex has the whole molecule's, if that is larger. Other forms, conformers and orbital degeneracy aren't counted. Solutes are at 1 mol/L, and water is the pure liquid.", "energies": "Final energies are single points by PySCF, in the def2-TZVPD basis with density fitting, in SMD's continuum of water at 25 °C, with SMD18's radii for Br and I and at least 2 Å for each metal. Elements past Kr have def2's scalar-relativistic core potentials, and there is no other relativity, no spin–orbit coupling and no counterpoise correction. The second continuum is C-PCM, with 1.2 times the van der Waals radii (1.32 Å for H, and at least 2.4 Å for metals) and no surface tensions. The values in a vacuum are on the same structures. There most ions with two or more negative charges don't bind their last electrons, which only the basis holds in. CCSD(T) is a composite estimate of its basis limit in a vacuum, with ωB97M-V's solvation energy added: Hartree–Fock in quadruple zeta, MP2's correlation extrapolated from triple and quadruple zeta (both by PySCF), and Psi4's DLPNO-CCSD(T) less its local MP2 in triple zeta, with its normal cut-offs, but for a tight one on pairs and looser ones on triples. The bases are jun-cc-pV(n+d)Z for H, B to F and Al to Cl, cc-pwCVnZ for the d block, and aug-cc-pwCVnZ less its highest diffuse shell for the heavier p block, with core potentials from Cu on. The d block's outer cores and the heavier p block's d shells are correlated, and other cores are frozen. On 14 small reactions of ours, the local approximation was 0.014 eV (0.6% of their mean size) from canonical CCSD(T) on average, and at most 0.04 eV (3%), and bound every complex a little too weakly.", "water": "With outer waters, a water molecule's chemical potential is the step from (H₂O)₁₂ to (H₂O)₁₃, by the means of about 16 searches of each. Without them, it's that of one molecule in the continuum, at 55.34 mol/L.", "properties": "Charges, spins and Wiberg's bond orders are of ωB97M-V's orbitals in SMD, in intrinsic atomic orbitals that are built on the free atoms' Hartree–Fock orbitals. The frontier levels are that calculation's too, where the lowest empty one is often a diffuse state, and the dipole is about the centre of mass.", "tests": "Of 464 species that were searched again with twice the starts, 13 came out over 14 kJ/mol lower with outer waters, which is 2.5 powers of ten in a constant, and 13 as much higher. The largest fall was 25 kJ/mol. Of 925 searches of outer waters on ions that had several, 1 ended over 25 kJ/mol above their middle one, or the lower of two. Such a stray is left out, but wouldn't be noticed in a complex with a ligand, which nearly always has only one. In 189 reactions with no outer waters, ωB97M-V/def2-QZVPPD was 2.9 kJ/mol from the main method on average (4.2% of their free energies' mean size). In 189 reactions with no outer waters, ωB97M-V by Psi4 was 0.9 kJ/mol from the main method on average (1.3% of their free energies' mean size).", "runs": "The runs below include those on rival forms, whose warnings needn't apply to the forms that are used."}, "results": [{"model": "with 12 outer waters", "equation": "[Cu(H₂O)₄]⁺ + Br⁻ ⇌ [CuBr(H₂O)₃] + H₂O", "known_error": "Against 553 binding constants that were measured, or follow from measured constants, ωB97M-V's values with 12 outer waters were 2.5 powers of ten off on average (50% of their mean size), with a mean error of +1.8. The other methods' average misses were: PBE0-D3(BJ) 3.3, r²SCAN-D4 2.9, CCSD(T) 2.5 (on 131). Between like-charged cases that differ only in the ion or the ligand, the 2741 changes were off by 67% of their measured mean size, and 92% of the 1754 of a power of ten or more had the right sign. Within one oxidation state, the 2708 changes were off by 67% of their measured mean size, and 92% of the 1736 of a power of ten or more had the right sign. The check of ωB97M-V, whose marks were 2 powers of ten, 50% and 85%, was missed. For the 270 with a ligand that we class, like this one, as binding by one donor, the mean error was +0.3, with a standard deviation of 1.9. For the 47 with this case's charges, the mean error was +0.0, with a standard deviation of 2.1. For the 5 with this ion, the mean error was −1.1, with a standard deviation of 1.3. For the 9 with this ligand, the mean error was −0.7, with a standard deviation of 1.3.", "scatter": "Independent searches of one solute's outer waters scatter by about 6 kJ/mol, which here is a standard deviation of about 1.4 in the value.", "log₁₀ K of binding": {"ωB97M-V": 4.2, "PBE0-D3(BJ)": 5.0, "r²SCAN-D4": 4.7, "CCSD(T)": 5.4}, "agreement": "The 4 methods agree in sign, and span 1.2, or 29% of ωB97M-V's value. They share the structures and the model of the water, whose errors aren't in that spread."}, {"model": "with no outer waters", "equation": "[Cu(H₂O)₄]⁺ + Br⁻ ⇌ [CuBr(H₂O)₃] + H₂O", "known_error": "Against 553 binding constants that were measured, or follow from measured constants, ωB97M-V's values with no outer waters were 9.3 powers of ten off on average (185% of their mean size), with a mean error of +9.3. The other methods' average misses were: PBE0-D3(BJ) 10.0, r²SCAN-D4 10.1, LC-ωPBE-D3(BJ) 10.4, CCSD(T) 9.1 (on 188). Between like-charged cases that differ only in the ion or the ligand, the 2741 changes were off by 121% of their measured mean size, and 93% of the 1754 of a power of ten or more had the right sign. Within one oxidation state, the 2708 changes were off by 120% of their measured mean size, and 93% of the 1736 of a power of ten or more had the right sign. The check of ωB97M-V, whose marks were 2 powers of ten, 50% and 85%, was missed. For the 270 with a ligand that we class, like this one, as binding by one donor, the mean error was +6.9, with a standard deviation of 5.1. For the 47 with this case's charges, the mean error was +7.4, with a standard deviation of 4.2. For the 5 with this ion, the mean error was +1.9, with a standard deviation of 2.8. For the 9 with this ligand, the mean error was +8.0, with a standard deviation of 1.6.", "log₁₀ K of binding": {"ωB97M-V": 9.8, "PBE0-D3(BJ)": 10.6, "r²SCAN-D4": 11.2, "LC-ωPBE-D3(BJ)": 10.5, "CCSD(T)": 11.0}, "agreement": "The 5 methods agree in sign, and span 1.4, or 14% of ωB97M-V's value. They share the structures and the model of the water, whose errors aren't in that spread.", "in_another_continuum": {"ωB97M-V in C-PCM": 7.5}}], "free_energy's_parts_kJ_per_mol": {"ωB97M-V energy in a vacuum": -424.0, "ωB97M-V SMD solvation": 372.1, "B3LYP-D4 nuclear motion, with spin and symmetry": -3.8, "total with no outer waters": -55.8, "ωB97M-V change to the model with outer waters": 31.9, "total with 12 outer waters": -23.9}, "species": [{"species": "[Cu(H₂O)₄]⁺", "spin": "singlet", "coordination_number": 4, "shape": "tetrahedral", "bonds_to_the_centre": [{"donor": "H₂O", "B3LYP-D4_lengths_Å": [2.13, 2.135, 2.158, 2.171], "ωB97M-V_bond_orders": [0.12, 0.11, 0.1, 0.1]}], "ωB97M-V_charges_e": {"Cu": 0.76, "H₂O, on average": 0.06}, "most_positive_proton": {"on": "O", "ωB97M-V_charge_e": 0.43, "B3LYP-D4_bond_length_Å": 0.97}, "ωB97M-V_levels_eV": {"highest filled": -8.526, "lowest empty": 0.333}, "ωB97M-V_dipole_D": 4.19, "ωB97M-V_SMD_solvation_energy_kJ_per_mol": -285.2, "CCSD_T1_diagnostic": 0.0129, "B3LYP-D4_zero_point_energy_kJ_per_mol": 247.7, "B3LYP-D4_symmetric_stretch_of_the_bonds_to_the_centre_cm⁻¹": 277, "symmetry_number": 12, "searched": {"relaxations by the learned potential": 264, "constitutions ranked by DFT": 9, "forms that DFT began to relax": 6}, "other_forms": [{"form": "[Cu(H₂O)₃]⁺", "spin": "singlet", "shape": "T-shaped", "donors": {"H₂O": 3}, "free_energy_above_it_with_no_outer_waters_kJ_per_mol": {"ωB97M-V": -3.2, "PBE0-D3(BJ)": -3.8, "r²SCAN-D4": -4.4, "LC-ωPBE-D3(BJ)": -6.5}}, {"form": "[Cu(H₂O)₂]⁺", "spin": "singlet", "shape": "linear", "donors": {"H₂O": 2}, "free_energy_above_it_with_no_outer_waters_kJ_per_mol": {"ωB97M-V": -0.9, "PBE0-D3(BJ)": -2.3, "r²SCAN-D4": 0.8, "LC-ωPBE-D3(BJ)": -6.2}}], "forms_compared_with_outer_waters": {"about": "Each is from its own search, and as DFT left it. Their free energies are by ωB97M-V and the learned potential's vibrations, and are unsure by about 10 kJ/mol. ", "forms": [{"form": "[Cu(H₂O)₄]⁺", "spin": "singlet", "shape": "tetrahedral", "donors": {"H₂O": 4}, "free_energy_kJ_per_mol": 0}, {"form": "[Cu(H₂O)₃]⁺", "spin": "singlet", "shape": "trigonal planar", "donors": {"H₂O": 3}, "free_energy_kJ_per_mol": 6}]}, "its_clusters_with_outer_waters": [{"hydrogen_bonds_given_to_the_outer_waters": 8, "hydrogen_bonds_taken_from_them": 4, "ωB97M-V_charge_on_them_e": 0.31, "B3LYP-D4_bonds_to_the_centre_Å": {"H₂O": [2.062, 2.175, 2.176, 2.201]}, "ωB97M-V_chemical_potential_less_that_with_no_outer_waters_kJ_per_mol": -1.8}, {"hydrogen_bonds_given_to_the_outer_waters": 8, "hydrogen_bonds_taken_from_them": 4, "ωB97M-V_charge_on_them_e": 0.32, "B3LYP-D4_bonds_to_the_centre_Å": {"H₂O": [2.064, 2.183, 2.183, 2.208]}, "ωB97M-V_chemical_potential_less_that_with_no_outer_waters_kJ_per_mol": -3.8}]}, {"species": "Br⁻", "spin": "singlet", "ωB97M-V_most_negative_donor's_charge_e": -1.0, "ωB97M-V_levels_eV": {"highest filled": -8.432, "lowest empty": 1.622}, "ωB97M-V_dipole_D": 0.0, "ωB97M-V_SMD_solvation_energy_kJ_per_mol": -253.0, "CCSD_T1_diagnostic": 0.0053, "B3LYP-D4_zero_point_energy_kJ_per_mol": 0.0, "symmetry_number": 1, "its_clusters_with_outer_waters": [{"hydrogen_bonds_given_to_the_outer_waters": 0, "hydrogen_bonds_taken_from_them": 4, "ωB97M-V_charge_on_them_e": -0.25, "ωB97M-V_chemical_potential_less_that_with_no_outer_waters_kJ_per_mol": -22.8}, {"hydrogen_bonds_given_to_the_outer_waters": 0, "hydrogen_bonds_taken_from_them": 5, "ωB97M-V_charge_on_them_e": -0.27, "ωB97M-V_chemical_potential_less_that_with_no_outer_waters_kJ_per_mol": -19.4}, {"hydrogen_bonds_given_to_the_outer_waters": 0, "hydrogen_bonds_taken_from_them": 4, "ωB97M-V_charge_on_them_e": -0.24, "ωB97M-V_chemical_potential_less_that_with_no_outer_waters_kJ_per_mol": -23.0}]}, {"species": "[CuBr(H₂O)₃]", "spin": "singlet", "coordination_number": 4, "shape": "distorted tetrahedral", "bonds_to_the_centre": [{"donor": "Br", "B3LYP-D4_lengths_Å": [2.358], "ωB97M-V_bond_orders": [0.34]}, {"donor": "H₂O", "B3LYP-D4_lengths_Å": [2.218, 2.238, 2.244], "ωB97M-V_bond_orders": [0.08, 0.08, 0.08]}], "ωB97M-V_charges_e": {"Cu": 0.65, "Br": -0.8, "H₂O, on average": 0.05}, "most_positive_proton": {"on": "O", "ωB97M-V_charge_e": 0.425, "B3LYP-D4_bond_length_Å": 0.97}, "ωB97M-V_levels_eV": {"highest filled": -8.191, "lowest empty": 0.499}, "ωB97M-V_dipole_D": 12.56, "ωB97M-V_SMD_solvation_energy_kJ_per_mol": -135.4, "CCSD_T1_diagnostic": 0.0125, "B3LYP-D4_zero_point_energy_kJ_per_mol": 185.7, "symmetry_number": 3, "searched": {"relaxations by the learned potential": 132, "constitutions ranked by DFT": 4, "forms that DFT began to relax": 6}, "other_forms": [{"form": "[CuBr(H₂O)₂]", "spin": "singlet", "shape": "T-shaped", "donors": {"Br": 1, "H₂O": 2}, "free_energy_above_it_with_no_outer_waters_kJ_per_mol": {"ωB97M-V": -11.1, "PBE0-D3(BJ)": -12.5, "r²SCAN-D4": -10.0, "LC-ωPBE-D3(BJ)": -14.0}}, {"form": "[CuBr(H₂O)]", "spin": "singlet", "shape": "linear", "donors": {"Br": 1, "H₂O": 1}, "free_energy_above_it_with_no_outer_waters_kJ_per_mol": {"ωB97M-V": -15.2, "PBE0-D3(BJ)": -18.1, "r²SCAN-D4": -11.6, "LC-ωPBE-D3(BJ)": -20.7}}], "B3LYP-D4_harmonic_wavenumbers_cm⁻¹": "53i 27 29 46 69 72 83 94 179 186 200 260 325 332 336 400 406 426 1575 1576 1576 3762 3762 3763 3838 3838 3838", "B3LYP-D4_atoms_Å": "Cu 0.000 0.000 0.000; Br 1.885 -1.413 0.098; O -0.313 1.790 1.316; O -2.091 -0.681 0.419; O -0.718 1.121 -1.775; H -2.465 -0.172 1.156; H -0.044 1.713 -2.146; H -0.220 2.614 0.813; H -1.462 1.705 -1.557; H -2.121 -1.602 0.719; H 0.368 1.847 2.005", "forms_compared_with_outer_waters": {"about": "Each is from its own search, and as DFT left it. Their free energies are by ωB97M-V and the learned potential's vibrations, and are unsure by about 10 kJ/mol. ", "forms": [{"form": "[CuBr(H₂O)₃]", "spin": "singlet", "shape": "tetrahedral", "donors": {"Br": 1, "H₂O": 3}, "free_energy_kJ_per_mol": 0}, {"form": "[CuBr(H₂O)₂]", "spin": "singlet", "shape": "T-shaped", "donors": {"Br": 1, "H₂O": 2}, "free_energy_kJ_per_mol": 2}]}, "its_clusters_with_outer_waters": [{"hydrogen_bonds_given_to_the_outer_waters": 6, "hydrogen_bonds_taken_from_them": 6, "ωB97M-V_charge_on_them_e": 0.07, "B3LYP-D4_bonds_to_the_centre_Å": {"Br": [2.402], "H₂O": [2.112, 2.265, 2.292]}, "ωB97M-V_chemical_potential_less_that_with_no_outer_waters_kJ_per_mol": -1.7}], "the_first_cluster's_B3LYP-D4_atoms_Å": "Cu 0.000 0.000 0.000; Br 1.601 -1.558 0.882; O 0.319 2.127 0.793; O -2.110 -0.062 -0.053; O 0.384 0.804 -2.082; H -2.489 0.381 0.747; H 1.051 1.506 -1.903; H -0.510 2.648 0.642; H -0.465 1.262 -2.273; H -2.462 -0.992 -0.063; H 0.991 2.478 0.168; O 1.158 1.079 3.115; H 1.299 0.166 2.801; H 0.849 1.550 2.296; O -2.206 1.796 -2.019; H -2.354 1.034 -1.406; H -2.900 1.741 -2.693; O 3.809 1.910 2.863; H 3.832 2.878 2.902; H 2.871 1.670 3.052; O -2.945 -2.617 -0.169; H -2.083 -3.102 -0.277; H -3.318 -2.942 0.664; O -0.267 -3.443 -3.280; H -1.133 -3.223 -3.656; H 0.286 -2.631 -3.419; O -0.539 -3.803 -0.578; H 0.106 -3.195 -0.168; H -0.418 -3.680 -1.553; O 1.336 -1.263 -3.562; H 1.439 -0.969 -4.479; H 0.973 -0.479 -3.077; O 3.909 0.917 0.277; H 3.328 0.136 0.368; H 3.932 1.300 1.188; O 2.265 2.550 -1.112; H 2.713 3.333 -1.462; H 2.958 2.002 -0.653; O -2.081 3.357 0.352; H -2.534 2.742 0.972; H -2.233 2.965 -0.534; O -1.383 1.025 4.215; H -1.444 1.746 4.860; H -0.448 1.047 3.894; O -3.013 1.373 2.073; H -3.928 1.269 2.373; H -2.443 1.262 2.881"}], "run_times": ["a search by a learned potential (OrbMol-v2, with a cheap continuum), with single points by B3LYP-D4 in C-PCM water in PySCF, 2 runs (3 to 16 atoms): 18 to 95 s each on 8 vCPUs (AMD EPYC).", "relaxation of the likeliest forms by B3LYP-D4 in C-PCM water, in PySCF, 3 runs (3 to 13 atoms): 17 to 305 s each on 4 vCPUs (AMD EPYC).", "a search by a learned potential (OrbMol-v2, with a cheap continuum), with single points and forces by B3LYP-D4 in C-PCM water in PySCF, 2 runs (11 to 13 atoms): 83 to 99 s each on 8 vCPUs (AMD EPYC).", "vibrations by B3LYP-D4 in C-PCM water, in PySCF, 7 runs (3 to 13 atoms): 5 to 298 s each on 4 vCPUs (AMD EPYC).", "def2-TZVPD single points in PySCF, in four functionals in SMD water, and in ωB97M-V also in C-PCM and a vacuum, 9 runs (1 to 13 atoms): 11 to 311 s each on 4 vCPUs (AMD EPYC, Intel Xeon).", "a search of outer waters by a learned potential (OrbMol-v2, with a cheap continuum), 9 runs (37 to 49 atoms): 343 to 982 s each on 32 vCPUs (AMD EPYC, Intel Xeon).", "relaxation with outer waters by B3LYP-D4 in C-PCM water, in PySCF, 9 runs (37 to 49 atoms): 309 to 858 s each on 16 vCPUs (AMD EPYC, Intel Xeon).", "def2-TZVPD single points in PySCF, in three functionals in SMD water, 6 runs (44 to 49 atoms): 637 to 1,025 s each on 16 vCPUs (AMD EPYC).", "vibrations with outer waters by B3LYP-D4 in C-PCM water, in PySCF, 9 runs (37 to 49 atoms): 790 to 1,388 s each on 32 vCPUs (AMD EPYC, Intel Xeon).", "single point by B3LYP-D4 in C-PCM water, in PySCF (1 atoms): 13 s on 4 vCPUs (AMD EPYC).", "def2-TZVPD single points in PySCF, in three functionals in SMD water, 3 runs (37 atoms): 606 to 923 s each on 8 vCPUs (AMD EPYC)."]}